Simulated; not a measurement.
{"formula": "MgNi2O3", "space_group": "Immm", "property": "band gap", "method": {"name": "HSE06, without phonons or spin–orbit coupling", "program": "dft", "known_error": "In our tests on 44 magnetic insulators of 3d metals, HSE06 missed the measured gap, mostly an edge of absorption, by 0.7 eV on average, and was usually too wide."}, "notes": ["Whether the gap is direct is judged in the zone of the magnetic cell, which is twice as large as the crystal's primitive cell and folds its bands.", "Excitations within a partly filled d shell can absorb light far below this gap.", "The remaining notes are on the crystal's structure and ground state.", "r²SCAN+U can choose the wrong magnetic order, or give one to a crystal that really has none."], "structure": {"cell": {"a": 2.97, "b": 4.188, "c": 8.854}, "sites": [["Mg", "2a", 0, 0, 0], ["Ni", "4i", 0, 0, 0.3326], ["O", "2d", 0.5, 0, 0.5], ["O", "4j", 0.5, 0, 0.166]], "relaxed_in": "r²SCAN+U (U = 2.4 eV on Ni)", "starting_structure": "a calculated one from the Open Quantum Materials Database"}, "values": {"band_gap_eV": 4.85, "gap_type": "indirect", "least_direct_gap_eV": 4.98, "sizes_of_the_largest_moments_within_atomic_spheres_μB": {"Ni": 1.69}}, "ground_state": {"method": "r²SCAN+U", "program": "dft", "energy_above_hull_meV_per_atom": 3, "band_gap_eV": 3.72, "magnetic_order": "antiferromagnetic"}, "run_times": {"this_property": ["HSE06 single point with band energies (12 atoms, 54 k-points, bands at 9 k-points, spin-polarised): 26 s on 16 vCPUs (AMD EPYC)."]}}